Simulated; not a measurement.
{"formula": "SrAg2O3", "space_group": "Pmmn", "property": "electric field gradients and quadrupole couplings", "method": {"name": "r²SCAN", "program": "dft", "known_error": "In our tests on 74 crystals, 83 quadrupole couplings of various elements lay typically 10% from the measured ones, and within 25% four times in five, though small ones can be far off."}, "notes": ["The gradients are for atoms at rest. Vzz is the tensor's principal value of largest size. A coupling is the size of eQVzz/h, for the isotope's tabulated quadrupole moment Q (Stone, IAEA, INDC(NDS)-0833, 2021). A site's number counts its element's sites in the structure's order."], "caution": "Some of these results are doubtful; see the notes after them.", "values": {"sites": {"Ag": {"Vzz_1e21_V_per_m2": -9.52, "asymmetry": 0.62}, "Sr": {"Vzz_1e21_V_per_m2": 3.89, "asymmetry": 0.76, "isotope": "87Sr", "quadrupole_coupling_size_MHz": 28.7, "highest_NQR_line_MHz": 4.55}, "O1": {"Vzz_1e21_V_per_m2": -11.4, "asymmetry": 0.73, "Vzz_axis": "along a", "isotope": "17O", "quadrupole_coupling_size_MHz": 7.05, "highest_NQR_line_MHz": 1.95}, "O2": {"Vzz_1e21_V_per_m2": -11.1, "asymmetry": 0.9, "Vzz_axis": "at 90° to its shortest bond (to Ag)", "isotope": "17O", "quadrupole_coupling_size_MHz": 6.88, "highest_NQR_line_MHz": 1.85}}}, "structure": {"origin_choice": 2, "cell": {"a": 4.491, "b": 10.794, "c": 3.802}, "sites": [["Ag", "4e", 0.25, 0.584, 0.1433], ["Sr", "2a", 0.25, 0.25, 0.3601], ["O", "2b", 0.25, 0.75, 0.4099], ["O", "4e", 0.25, 0.0866, 0.8769]], "relaxed_in": "r²SCAN", "starting_structure": "a calculated one from the Alexandria database"}, "ground_state": {"method": "r²SCAN", "program": "dft", "energy_above_hull_meV_per_atom": 73, "magnetic_order": "none"}, "notes_on_the_results": {"notes": ["By Löwdin's projections, O1's p orbital along the axis of Vzz holds 1.82 electrons, and the two across it 1.59 each on average; O2's p orbital along the axis of Vzz holds 1.84 electrons, and the two across it 1.57 each on average. These counts move charge from anions to cations, so they compare only between sites with like neighbours, and to about 0.03 electron. In our tests such counts followed large changes of a gradient, but not always those of about 10%.", "At Ag and Sr, a coarser mesh of k-points may change the gradient by up to a quarter, or by 0.04 × 10²¹ V/m² where it is small.", "Where the asymmetry is near 1, Vzz's sign and axis say little.", "The remaining notes are on the crystal's structure and ground state.", "Learned potentials relaxed some other structures of this formula and put them higher, and DFT didn't calculate them, so one may still be lower.", "By the formula's charges, there are holes on its Ag or its anions, which r²SCAN may spread too far. So the real crystal may have moments or a gap, as most other salts with such holes do in our calculations."]}, "run_times": {"this_property": ["r²SCAN single point with electric field gradients (12 atoms, 960 k-points): 14 s on 16 vCPUs (AMD EPYC).", "r²SCAN single point with electric field gradients (12 atoms, 480 k-points): 15 s on 4 vCPUs (AMD EPYC).", "r²SCAN single point (12 atoms, 480 k-points): 51 s on 4 vCPUs (Intel Xeon).", "Together these used 8.1 vCPU-minutes."]}}